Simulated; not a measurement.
{"formula": "RuAl", "space_group": "Pm-3m", "property": "the formation energy and the cohesive energy", "method": {"name": "the RPA on formation and cohesion, starting from the crystal as relaxed in r²SCAN", "program": "VASP 6.6.1", "as_run": ["VASP calculated the energy by the RPA, with exact exchange, on r²SCAN's orbitals, for the structure that r²SCAN relaxed, and moved no atom."], "by_quantity": ["formation energy, cohesive energy: RPA"], "in_general": "Exact exchange plus correlation in the random-phase approximation (RPA), on r²SCAN's orbitals, for the relaxed crystal, its elements and most free atoms, without vibrations. It takes metals and magnets. In our tests it missed 41 measured formation enthalpies by 0.05 eV per atom on average, and r²SCAN by 0.07. Twelve light insulators' cohesive energies were 0.1 to 0.4 eV per atom below the measurements in Goldzak et al. (2022). VASP gives the exchange and correlation energies. In a second check, our DFT code repeats them for the crystal and most elements, but no free atom. Our own scripts combine and extrapolate runs with several cutoffs, k-meshes, boxes and frozen cores.", "caveats": ["The error is judged from the changes with the k-mesh and from tests against a second program. The cohesive energy's error also has an allowance for the free atoms, which is largest, and partly a guess, for an open d shell. Both errors leave out the RPA's own error.", "The RPA's orbitals, r²SCAN's and not PBEsol's, were chosen here partly because they matched measured energies and volumes slightly better, in tests that may have included this crystal."]}, "notes": ["VASP calculated the energy by the RPA, with exact exchange, on r²SCAN's orbitals, for the structure that r²SCAN relaxed, and moved no atom.", "The error is judged from the changes with the k-mesh and from tests against a second program. The cohesive energy's error also has an allowance for the free atoms, which is largest, and partly a guess, for an open d shell. Both errors leave out the RPA's own error. Between two forms of one formula the elements cancel, which usually leaves an error of 0.01 to 0.025 eV per atom. The calculations went as far as 216 k-points for RuAl."], "values": {"formation_energy_by_the_RPA_in_eV_per_atom": -0.65, "cohesive_energy_by_the_RPA_in_eV_per_atom": 5.55}, "structure": {"cell": {"a": 2.982}, "sites": [["Ru", "1a", 0, 0, 0], ["Al", "1b", 0.5, 0.5, 0.5]], "relaxed_in": "r²SCAN", "starting_structure": "a measured one from the Crystallography Open Database"}, "notes_on_the_results": {"notes": ["Formation energy by the RPA: −0.65 ± 0.03 eV per atom, from hcp Ru (space group P6_3/mmc) and fcc Al (space group Fm-3m), whose energies were found beforehand. Solid Ru and Al are as r²SCAN+rVV10 relaxed them.", "r²SCAN itself gives a formation energy of −0.712 eV per atom.", "Cohesive energy by the RPA: 5.55 ± 0.14 eV per atom, from free atoms, without zero-point motion. For comparison, it gives 6.6 ± 0.3 for hcp Ru and 3.22 for fcc Al, in eV per atom.", "r²SCAN itself gives a cohesive energy of 5.66 eV per atom."], "on_the_method": {"uncertainty_of_the_calculation": {"formation energy": "0.03 eV per atom", "cohesive energy": "0.14 eV per atom"}}}, "run_times": {"this_calculation": ["Choice of k-meshes: 1 s on 4 vCPUs (Intel Xeon).", "VASP, r²SCAN ground state (2 atoms, 24×24×24 k-mesh): 37 s on 16 vCPUs (AMD EPYC).", "VASP, RPA@r²SCAN total energy with its ground state (2 atoms, 4×4×4 k-mesh, 460 eV cutoff, all bands, 307 eV response cutoff): 87 s on 16 vCPUs (AMD EPYC).", "VASP, EXX@r²SCAN energy with its ground state, 2 runs (2 atoms, 4×4×4 k-mesh): 11 to 27 s each on 16 vCPUs (AMD EPYC).", "VASP, RPA@r²SCAN total energy at reduced cutoffs with its ground state, 3 runs (2 atoms, 380 eV cutoff, bands to 220 eV, 150 eV response cutoff): from 38 s (4×4×4 k-mesh) to 1.7 min (6×6×6 k-mesh) on 16 vCPUs, summing to 3.1 min.", "Together these used 93 vCPU-minutes."]}}